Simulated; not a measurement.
{"formula": "MnRhCuZn", "space_group": "I-4m2", "property": "plasma frequency and Fermi velocity", "method": {"name": "r²SCAN", "program": "The DFT code and BoltzTraP2 26.3.1", "known_error": "In our tests on 28 metals, its plasma frequencies missed the measured ones by 13% in the median and were mostly too high, most of all in the magnets Fe and FeSn, at 1.7 and 2.6 times the measured."}, "notes": ["BoltzTraP2 interpolated the bands from 192 irreducible k-points. The sums over the Fermi surface are at 300 K, without spin–orbit coupling. The plasma frequency is Drude's, unscreened. All electrons are taken to have one mean free path λ, which isn't calculated. Correlations that make electrons heavier are left out.", "These are the figures of the magnetic order that is given, and can change much with that order.", "The remaining notes are on the crystal's structure and ground state.", "r²SCAN can give a metal moments that are too large, or that the real one lacks, and can choose the wrong order."], "caution": "The crystal's structure or ground state is in some doubt; see the notes after the results.", "structure": {"cell": {"a": 3.873, "c": 7.012}, "sites": [["Mn", "2a", 0, 0, 0], ["Rh", "2c", 0, 0.5, 0.25], ["Cu", "2d", 0, 0.5, 0.75], ["Zn", "2b", 0, 0, 0.5]], "relaxed_in": "r²SCAN", "starting_structure": "a calculated one from the Open Quantum Materials Database"}, "values": {"plasma_frequency_eV": 3.38, "rms_fermi_velocity_1e5_m_per_s": 5.72, "resistivity_times_mean_free_path_1e-16_ohm_m2": 25.1, "lowest_plasma_frequency_eV": 3.22, "highest_plasma_frequency_eV": 3.46, "resistivity_times_mean_free_path_along_best_axis_1e-16_ohm_m2": 24.2, "resistivity_times_mean_free_path_along_worst_axis_1e-16_ohm_m2": 27.4}, "ground_state": {"method": "r²SCAN", "program": "dft", "energy_above_hull_meV_per_atom": 12, "magnetic_order": "antiferromagnetic"}, "notes_on_the_results": {"notes": ["The plasma frequency is 3.46 eV in the ab plane and 3.22 along c, with a root mean square of 3.38. On their own k-mesh, these sums have 0.18 states per eV and atom at the Fermi level.", "The resistivity times λ is 24.2 × 10⁻¹⁶ Ω m² in the ab plane and 27.4 along c, with a harmonic mean of 25.1.", "The remaining notes are on the crystal's structure and ground state.", "The crystal's relaxation began in space group F-43m with 4 atoms in the primitive cell, and didn't keep that symmetry.", "Against the structure on which the magnetic orders were first compared, the lowest one's relaxation strains the crystal by up to 16.1%."]}, "run_times": {"this_property": ["r²SCAN single point with band energies, 3 runs (8 atoms, 810 k-points, spin-polarised): from 18 s (bands at 84 k-points) to 45 s (bands at 192 k-points) on 16 vCPUs, summing to 92 s.", "BoltzTraP2, band interpolation and Boltzmann transport, 2 runs (8 atoms, 12 bands): 5 s (84 irreducible k-points) and 5 s (192 irreducible k-points) on 4 vCPUs (Intel Xeon).", "Together these used 25 vCPU-minutes."]}}